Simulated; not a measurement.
{"formula": "Ba4Mn3O7(BO3)", "space_group": "Amm2", "property": "piezoelectric response", "method": {"name": "r²SCAN+U (U = 1.7 eV on Mn), from the Berry phases and stresses of strained cells, the Born charges and the vibrations at Γ, at 0 K, with those charges from Berry phases, and with the electronic permittivity in HSE06, in its magnetic order", "program": "dft", "known_error": "In our tests of r²SCAN on three crystals like wurtzite, d₃₃ was 2 to 20% from the measured one, and a soft crystal's coefficients, or those whose electrons' and atoms' parts largely cancel, can be much further off; none of those tests was on a magnet."}, "notes": ["Perturbation theory here doesn't take r²SCAN with spin, so the electronic permittivity, on which k² and g rest in part, is HSE06's. In our tests HSE06's electronic permittivity was 5% below the measured one in MnO, and 7 to 25% below PBEsol+U's in four oxides.", "The coefficients are the independent ones of one domain, in Voigt's notation, with x along a and y in the plane of a and b. e is for a held strain, and d for a free crystal. Both change sign in the inverted crystal.", "The remaining notes are on the crystal's structure and ground state.", "In our tests on oxides, the gap in r²SCAN with a U missed measured ones by 0.5 eV on average, and was about as often too wide as too narrow.", "r²SCAN+U can choose the wrong magnetic order, or give one to a crystal that really has none."], "caution": "Some of these results are doubtful; see the notes after them.", "values": {"largest_longitudinal_e_C_per_m2": 0.73, "largest_longitudinal_d_pC_per_N": null, "largest_shear_d_pC_per_N": null, "size_of_hydrostatic_d_pC_per_N": 0.4, "largest_longitudinal_g_mV_m_per_N": 41.3, "largest_thickness_coupling_k2_percent": null, "largest_shear_thickness_coupling_k2_percent": null, "largest_clamped_film_e31f_C_per_m2": 1.04, "largest_harvesting_figure_GPa": null, "e_C_per_m2": {"e15": -0.19, "e24": 0.94, "e31": -0.26, "e32": -0.01, "e33": 0.06}, "d_pC_per_N": null, "elastic_constants_GPa": {"C11": 228, "C12": 77.7, "C13": 88.3, "C22": 165, "C23": 74.9, "C33": 200, "C44": 52.6, "C55": 64.1, "C66": 66.3}}, "structure": {"cell": {"a": 3.853, "b": 16.743, "c": 7.832}, "sites": [["Ba", "4d", 0, 0.1256, -0.001], ["Ba", "4d", 0, 0.1287, 0.5], ["Mn", "2b", 0.5, 0, 0.7552], ["Mn", "4e", 0.5, 0.2412, 0.7494], ["B", "2b", 0.5, 0, 0.2031], ["O", "2a", 0, 0, 0.7255], ["O", "2b", 0.5, 0, 0.025], ["O", "4d", 0, 0.2474, 0.249], ["O", "4e", 0.5, 0.0729, 0.2837], ["O", "4e", 0.5, 0.1158, 0.7454], ["O", "4e", 0.5, 0.2476, 0.9998]], "relaxed_in": "r²SCAN+U (U = 1.7 eV on Mn)", "starting_structure": "a guess, made by putting other elements into another crystal's structure, and relaxing or resizing it with learned potentials"}, "ground_state": {"method": "r²SCAN+U", "program": "dft", "energy_above_hull_meV_per_atom": 9, "magnetic_order": "antiferromagnetic"}, "notes_on_the_results": {"notes": ["Strain coefficients, for a free crystal, as calculated but too unsure to count: d₁₅ = −2.9, d₂₄ = 17.9, d₃₁ = −1.6, d₃₂ = 0.2 and d₃₃ = 0.9 pC/N.", "The longitudinal e is largest in size along (x, y, z) = (0.00, 0.81, 0.59), at +0.73 C/m². Of that, −0.08 comes from the electrons with the atoms held, and +0.81 from the atoms' shifts, to which the vibration at 56 cm⁻¹ (84% O, by kinetic energy) gives +0.66.", "The coupling k² of a plate's longitudinal thickness vibration is too unsure to count as a result, since a strain or a vibration is so soft that a small error in its stiffness would change it by more than a quarter. A shear thickness vibration's k² is too unsure to count as a result, since a small error in the forces would change it by more than a quarter.", "In a film that its substrate holds in the plane, the transverse coefficient e₃₁,f, which is the charge on its faces for a stretch in the plane, is up to 1.04 C/m² in size, with the film's normal along (x, y, z) = (0.00, 0.83, 0.56). With that normal, e₃₁,f is −1.04 C/m² for a stretch along (x, y, z) = (0.00, −0.56, 0.83), against −0.49 for one across that. Of the −1.04, +0.07 comes from the electrons with the atoms held, and −1.11 from the atoms' shifts, to which the vibration at 56 cm⁻¹ (84% O, by kinetic energy) gives −0.97. Its square over the permittivity is too unsure to count as a result, since a small error in the forces would change that by more than a quarter.", "The strain coefficients d are too unsure to count one by one, since together they would change by more than a quarter with C₁₁, C₂₂, … C₆₆ each 1 GPa stiffer and the vibrations stiffer by their likely error. Most of that change comes from the vibrations, the lowest of which is at 56 cm⁻¹. So stiffened, the largest longitudinal d would be 5.3 pC/N and the largest shear coefficient would be 13.2 pC/N. A plate's largest voltage coefficient g is less sensitive, and is 41.3 mV m/N in size, with the field along (x, y, z) = (0.00, 0.79, 0.61). The hydrostatic coefficient, which is the polarisation that an equal pressure on all sides gives, is less sensitive, and is 0.4 pC/N in size. For a field along the polar axis, in whichever sense gives the larger result, the least of the three principal strain coefficients is −0.9 pC/N.", "Those oversensitive figures came out as follows: the longitudinal k² 1.9%, the shear k² 9.2%, e₃₁,f²/ε 6.5 GPa, the largest longitudinal d 7.1 pC/N and the largest shear coefficient 17.9 pC/N.", "For comparison, the crystal was relaxed again and calculated wholly in PBEsol, with a U of 3.9 eV on Mn. Its volume there is 1.8% smaller. Its gap on the k-mesh is then 1.00 eV. That gives a largest longitudinal e of 0.78 C/m² and d of 7.9 pC/N, though a small error in the forces would change that d by more than a quarter. That relaxation, and any run in PBEsol with phonons or Berry phases, count in this record's times, but not in its values."]}, "run_times": {"this_property": ["r²SCAN+U finite-difference Γ-point phonons with their ground state (36 atoms, 48 k-points, spin-polarised): 46 min on 16 vCPUs (Intel Xeon).", "r²SCAN+U single point with Berry-phase polarisation, 48 runs (36 atoms, 5×5×5 k-mesh, spin-polarised): 49 s to 5.7 min each on 16 vCPUs, summing to 2.2 h.", "HSE06 single point (36 atoms, 16 k-points, spin-polarised): 15 min on 16 vCPUs (Intel Xeon).", "HSE06 DFPT permittivity and Born charges with their ground state (36 atoms, 16 k-points, further k-points of its own for the field's response, spin-polarised): 21 min on 32 vCPUs (Intel Xeon).", "PBEsol+U single point, 2 runs (36 atoms, 3×3×3 k-mesh, spin-polarised): 33 to 50 s each on 4 vCPUs (AMD EPYC).", "PBEsol+U single point (36 atoms, 75 k-points, spin-polarised): 24 s on 16 vCPUs (AMD EPYC).", "PBEsol+U search for the lowest filling of the orbitals (36 atoms, 9 k-points, spin-polarised, light settings): 25 s on 4 vCPUs (AMD EPYC).", "PBEsol+U relaxation (36 atoms, 36 k-points, spin-polarised, 6 steps): 32 s on 16 vCPUs (AMD EPYC).", "PBEsol+U single point with band energies, 2 runs (36 atoms, 75 k-points, spin-polarised): 34 s (bands at 4 k-points) and 46 s (bands at 45 k-points) on 16 vCPUs (AMD EPYC).", "PBEsol+U DFPT Γ-point phonons, permittivity and Born charges with their ground state (36 atoms, 48 k-points, further k-points of its own for the field's response, spin-polarised): 11 min on 16 vCPUs (Intel Xeon).", "PBEsol+U DFPT Γ-point phonons with their ground state (36 atoms, 200 k-points, spin-polarised): 33 min on 16 vCPUs (Intel Xeon).", "PBEsol+U single point with Berry-phase polarisation, 7 runs (36 atoms, 5×5×5 k-mesh, spin-polarised): 45 s to 2.0 min each on 16 vCPUs (Intel Xeon), summing to 9.7 min.", "Together these used 78 vCPU-hours."]}}